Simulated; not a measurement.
{"what": "Modifying a surface, as before an etch: added S, on bare Ir(111)", "coverage": "12 S atoms in the cell, which is 15.7 per nm², or 1 for each (1×1) cell of the unreconstructed face", "series": "The coverage changes, through 1, 3, 4, 6, 9 and 12 in the cell.", "method": "Plane-wave PAW DFT in our DFT code, with a smooth cutoff centred on 570 eV, a shifted 4×4 mesh, a dipole correction, and Gaussian smearing of 0.2 eV, extrapolated to zero. Slabs and gases were relaxed in r²SCAN+rVV10. RPBE and rev-vdW-DF2 are single points on the r²SCAN+rVV10 structures and lattice, and of those only rev-vdW-DF2 has dispersion. The cell keeps the untreated lattice, so a modified layer can be strained. Energies have no zero-point, thermal or spin–orbit terms, and none is a barrier. Each slab's energy had a search for lower electronic states, spin-polarised ones included. Each gas is the lowest of a few shapes, in each functional's own lowest spin, which needn't be the measured ground state.", "starting_surface": "Ir₆₀, over 76.4 Å². The slab was cut from the bulk crystal, with 5 atomic layers. The lowest 2 are held at the bulk's places.", "search": "Basin hopping with short anneals, on the learned potentials PET-MAD-XS and PET-MAD-S (1.6), which have no spin, tried 19,798 structures, with the added atoms on the surface, in its bonds and beneath it. From the lowest, 200 more were tried on another learned potential. The lowest structures on like materials, at a lower coverage (repeated at other sites) and with other added elements were also tried here, first on a learned potential. The surface's own atoms could move, but none was added or lost. A structure didn't count if a molecule had come off, if two like added atoms had bonded, if one lay among the held atoms, or if it stood over 6 Å above the starting top. DFT calculated 19 of them and relaxed 3, with PET-MAD-S choosing the optimiser's steps. DFT ranked them without spin, apart from the few that had a search for lower states, and then tried 17 of the others again with spin. The lowest in this cell needn't be the real surface's form, nor one that it can reach.", "known_errors": "This kind's check against measurements passed for structures, and missed for energies and levels. In r²SCAN+rVV10, 25 bond lengths of adatoms on metals, Si and Ge were off by a mean 1.3% (0.03 Å), and the commonest site was right in all 30 layers, though for I on Ni(100) the lowest structure was a rebuilt one, and not the measured overlayer. It overbound H, O, Cl and I on metals by a mean 12% of the bond to the free atom (0.41 eV in 14 cases, against a mark of 8%), and by 28% in the four with a halogen. On those 14, rev-vdW-DF2 erred by 12% and RPBE by 5%. They take the lowest calculated coverage, which can be below the measured one. In r²SCAN+rVV10, eight changes of a work function, ionisation energy or electron affinity were off by a mean 38% (0.51 eV, against a mark of 25%), and 11 of 12 measured signs were right. The largest error was 87% (2.6 eV), for O on diamond, where the search found a rebuilt layer that the real surface needn't have. Against nine measured enthalpies of reactions among main-group gases, the bare electronic energies were off by a mean 2% (0.16 eV) in r²SCAN+rVV10, 8% in RPBE, 5% in rev-vdW-DF2 and 2% in HSE06. Against four of tungsten's fluorides, which also lack spin–orbit coupling, r²SCAN+rVV10 overbound by a mean 7% (0.9 eV). Removal energies haven't been checked against measurements, and aren't etch rates. They can jump by several eV between coverages, with how well the hole heals. Of about 1,600 whose remaining atoms another calculation also reached, a fifth were over 10% lower with the rest in its lowest known form. RPBE's removal energies can be far below the others'. In one test each on Si, TiN and HfO₂, relaxing the slabs in RPBE at its own volume raised them by 1, 5 and 19% (up to 0.65 eV), which closed under a fifth of that difference. A second search, twice as hard and from another seed, ended over 0.05 eV a cell above or below the first in 3 of 78 plain overlayers, and in 33 of 76 rebuilt layers. Those 33 differed by a median 3% of the mean reaction energy (0.04 eV), and four by over 10%. On the same structures and one k-point, VASP differed from our DFT code by a mean 0.7% in both 173 reaction energies (0.01 eV) and 100 removal energies (0.03 eV). Lower structures can still have been missed. A rebuilt layer's shift of levels depends on the structure that its search ended in, which all the methods share. In 76 such layers a second search moved it by a mean 22% (0.24 eV) in r²SCAN+rVV10, and by up to 2 eV, with a change of sign. It moved 78 plain overlayers' shifts by a mean 4%, and seven of those by 0.05 to 0.5 eV.", "lowest_structure_in_r²SCAN+rVV10": "Back bonds broken in the cell: 33. Added atoms that lie beneath a neighbour: 6. Atoms other than H, N, O, S and halogens that lie over 1.2 Å from the starting places that they best match: 6 Ir (up to 3.8 Å; 4 lifted by over 1.5 Å, and at most 3.4).", "reaction_energies_eV (negative is downhill)": [{"reaction": "1/2 S₂(g) → S(surface)", "mean_from_the_starting_surface": {"r²SCAN+rVV10": -1.59, "RPBE": -0.95, "rev-vdW-DF2": -1.48}, "methods_on_its_sign": "they agree", "mean_from_9_to_12_in_the_cell": {"r²SCAN+rVV10": -0.61, "RPBE": -0.14, "rev-vdW-DF2": -0.59}}, {"reaction": "S(g) → S(surface)", "mean_from_the_starting_surface": {"r²SCAN+rVV10": -4.01, "RPBE": -3.29, "rev-vdW-DF2": -3.95}, "methods_on_its_sign": "they agree"}, {"reaction": "H₂S(g) → S(surface) + H₂(g)", "mean_from_the_starting_surface": {"r²SCAN+rVV10": -0.77, "RPBE": -0.18, "rev-vdW-DF2": -0.72}, "methods_on_its_sign": "they agree"}], "taking_off_an_atom": {"about": "The energy to take one atom of the surface into the gas, alone or with ligands from within 5 Å. PET-MAD-S ranked up to 12 unlike atoms that have enough within that reach, mostly with only their own and the nearest others, and DFT relaxed what the easiest of those left behind. That had no further search, so each value is an upper bound on its reaction's energy in this cell. A lone atom was taken from a modified site. Bonds and moves are net changes, since a like atom can drop into the hole. Only these products were tried.", "from_this_surface": [{"leaves_as": "Ir(g)", "its_unpaired_electrons_in_r²SCAN+rVV10": 3, "energy_eV": {"r²SCAN+rVV10": 7.81, "RPBE": 6.5, "rev-vdW-DF2": 7.77}, "methods_on_the_sign": "they agree", "bonds_cut": {"Ir–Ir": 6, "Ir–S": 3}, "atoms_tried": 12, "largest_move_of_the_rest_Å": 0.44}], "from_the_starting_surface": [{"leaves_as": "Ir(g)", "its_unpaired_electrons_in_r²SCAN+rVV10": 3, "energy_eV": {"r²SCAN+rVV10": 9.39, "RPBE": 8.04, "rev-vdW-DF2": 9.35}, "methods_on_the_sign": "they agree", "bonds_cut": {"Ir–Ir": 9}, "atoms_tried": 1, "largest_move_of_the_rest_Å": 0.05}]}, "the_modified_layer": {"about": "All in r²SCAN+rVV10, as means over each group. For the surface's own atoms, two numbers are the values before and after the modification. Bonds are judged by distance. A back bond joins two of the starting surface's atoms, other than H and terminal groups, and counts as broken once it's 25% longer or another atom has gone into it. ICOHP (more negative for a stronger covalent bond, and not a bond energy) and the bond order ICOBI come from our DFT code's own, still provisional projection, and compare only between bonds of the same elements. Bader's charges are left out where their basins are in doubt. Löwdin's depend on the projection, and show only trends.", "added_atoms": [{"atoms": "5 S, bonded to 4 Ir, with at least one of those over 0.6 Å above it", "height_over_those_Å": 0.07, "Bader_charge_e": -0.27, "Löwdin_charge_e": -0.02, "S–Ir": {"length_Å": 2.319, "range_Å": [2.17, 2.46], "ICOHP_eV": -3.15, "ICOBI": 0.44}}, {"atoms": "4 S, bonded to 3 Ir", "height_over_those_Å": 1.02, "Bader_charge_e": -0.3, "Löwdin_charge_e": -0.17, "S–Ir": {"length_Å": 2.351, "range_Å": [2.26, 2.42], "ICOHP_eV": -3.21, "ICOBI": 0.53}}, {"atoms": "1 S, bonded to 4 Ir", "height_over_those_Å": 1.1, "Bader_charge_e": -0.34, "Löwdin_charge_e": -0.12, "S–Ir": {"length_Å": 2.346, "range_Å": [2.29, 2.42], "ICOHP_eV": -2.95, "ICOBI": 0.42}}, {"atoms": "1 S, bonded to 2 Ir", "height_over_those_Å": 1.61, "Bader_charge_e": -0.31, "Löwdin_charge_e": -0.25, "S–Ir": {"length_Å": 2.274, "ICOHP_eV": -3.82, "ICOBI": 0.65}}, {"atoms": "1 S, bonded to 3 Ir, with at least one of those over 0.6 Å above it", "height_over_those_Å": 0.91, "Bader_charge_e": -0.29, "Löwdin_charge_e": -0.17, "S–Ir": {"length_Å": 2.339, "range_Å": [2.3, 2.38], "ICOHP_eV": -3.27, "ICOBI": 0.53}}], "lowest_and_highest_added_atom_over_the_starting_top_Å": [-0.08, 4.8], "mean_distance_to_the_nearest_like_added_atom_Å": {"S": 3.05}, "the_surface's_atoms": [{"atoms": "6 Ir, bonded to 1 S of the added atoms", "rise_Å": -0.03, "Bader_charge_e": [0.02, 0.05], "change_of_Löwdin_charge_e": 0.0, "back_bonds_an_atom": {"before": 11.0, "kept": 8.8, "broken": 2.2}, "kept_back_bonds": {"to": "Ir", "length_Å": [2.706, 2.722], "ICOHP_eV": [-1.44, -1.47], "ICOBI": [0.237, 0.247]}}, {"atoms": "3 Ir, bonded to 2 S of the added atoms", "rise_Å": 0.56, "Bader_charge_e": [-0.07, 0.18], "change_of_Löwdin_charge_e": 0.18, "back_bonds_an_atom": {"before": 9.0, "kept": 7.0, "broken": 2.0}, "kept_back_bonds": {"to": "Ir", "length_Å": [2.7, 2.729], "ICOHP_eV": [-1.54, -1.49], "ICOBI": [0.279, 0.27]}}, {"atoms": "2 Ir, bonded to 3 S of the added atoms", "rise_Å": 0.21, "Bader_charge_e": [-0.07, 0.21], "change_of_Löwdin_charge_e": 0.17, "back_bonds_an_atom": {"before": 9.0, "kept": 6.5, "broken": 2.5}, "kept_back_bonds": {"to": "Ir", "length_Å": [2.697, 2.762], "ICOHP_eV": [-1.53, -1.32], "ICOBI": [0.275, 0.237]}}, {"atoms": "3 lifted Ir, bonded to 4 S of the added atoms", "rise_Å": 2.68, "Bader_charge_e": [-0.07, 0.39], "change_of_Löwdin_charge_e": 0.31, "back_bonds_an_atom": {"before": 9.0, "kept": 3.0, "broken": 6.0}, "kept_back_bonds": {"to": "Ir", "length_Å": [2.71, 2.763], "ICOHP_eV": [-1.57, -1.09], "ICOBI": [0.289, 0.258]}}, {"atoms": "1 Ir, bonded to 5 S of the added atoms", "rise_Å": 1.21, "Bader_charge_e": [-0.07, 0.49], "change_of_Löwdin_charge_e": 0.3, "back_bonds_an_atom": {"before": 9.0, "kept": 1.0, "broken": 8.0}, "kept_back_bonds": {"to": "Ir", "length_Å": [2.712, 2.657], "ICOHP_eV": [-1.56, -1.66], "ICOBI": [0.287, 0.305]}}, {"atoms": "1 lifted Ir, bonded to 6 S of the added atoms", "rise_Å": 1.52, "Bader_charge_e": [-0.07, 0.54], "change_of_Löwdin_charge_e": 0.38, "back_bonds_an_atom": {"before": 9.0, "kept": 1.0, "broken": 8.0}, "kept_back_bonds": {"to": "Ir", "length_Å": [2.71, 2.701], "ICOHP_eV": [-1.58, -1.19], "ICOBI": [0.291, 0.245]}}], "broken_back_bonds_in_the_cell": 33}, "levels_eV": {"work_function_before_and_after": {"r²SCAN+rVV10": [5.65, 5.53], "RPBE": [5.36, 5.25], "rev-vdW-DF2": [5.77, 5.52]}, "its_change": {"r²SCAN+rVV10": -0.12, "RPBE": -0.11, "rev-vdW-DF2": -0.25}}, "other_structures": {"others_that_r²SCAN+rVV10_relaxed_to_within_0.01_to_0.2_eV_a_cell": 1, "some_with_other_sites_or_bonds (which needn't be the next lowest)": [{"r²SCAN+rVV10_energy_above_this_one_eV_a_cell": 0.19, "added_atoms": "5 S bonded to 3 Ir; 2 S bonded to 3 Ir, with at least one of those over 0.6 Å above it; 2 S bonded to 4 Ir, with at least one of those over 0.6 Å above it; 1 S bonded to 2 Ir; 1 S bonded to 4 Ir; 1 S bonded to 5 Ir, with at least one of those over 0.6 Å above it. Broken bonds of the surface's own: 43. New ones: 5."}, {"r²SCAN+rVV10_energy_above_this_one_eV_a_cell": 0.21, "added_atoms": "4 S bonded to 3 Ir; 2 S bonded to 3 Ir, with at least one of those over 0.6 Å above it; 2 S bonded to 4 Ir; 2 S bonded to 4 Ir, with at least one of those over 0.6 Å above it; 1 S bonded to 2 Ir; 1 S bonded to 5 Ir, with at least one of those over 0.6 Å above it. Broken bonds of the surface's own: 44. New ones: 5."}]}, "structure": {"about": "Relaxed in r²SCAN+rVV10, in Cartesian Å, and without its 36 deepest atoms.", "cell": [[9.391, 0.0, 0.0], [-4.695, 8.133, 0.0], [0.0, 0.0, 28.0]], "added": ["S 2.63 4.57 15.60", "S 0.08 5.52 14.11", "S 0.30 1.85 13.90", "S 4.57 6.41 13.74", "S 6.39 0.33 13.52", "S -1.72 8.01 12.73", "S 3.54 3.03 12.72", "S 7.08 3.86 12.59", "S 3.31 8.12 10.93", "S 3.08 5.43 10.85", "S -3.40 6.48 10.85", "S 1.31 1.45 10.71"], "others": ["Ir 2.32 6.35 14.18", "Ir 1.56 3.75 13.80", "Ir 7.92 1.74 12.45", "Ir 0.63 0.05 12.32", "Ir 0.94 5.73 12.03", "Ir 4.92 4.79 12.01", "Ir 5.82 0.09 11.23", "Ir 1.80 3.54 11.05", "Ir 3.60 1.41 10.97", "Ir -1.07 6.79 10.83", "Ir -0.83 4.10 10.82", "Ir 6.14 2.83 10.71", "Ir 5.47 1.34 8.71", "Ir 0.78 6.79 8.69", "Ir -1.56 2.73 8.65", "Ir 0.79 4.06 8.64", "Ir 7.89 0.02 8.64", "Ir 5.50 6.73 8.61", "Ir 3.13 2.73 8.60", "Ir -1.53 5.41 8.60", "Ir 3.15 5.42 8.59", "Ir 3.16 0.01 8.58", "Ir 0.80 1.33 8.56", "Ir 5.49 4.05 8.56"]}, "run_times": ["r²SCAN+rVV10 relaxation of the starting surface in our DFT code, with other functionals' single points (60 atoms): 1,848 s on 16 vCPUs (AMD EPYC).", "r²SCAN+rVV10 relaxations of a gas in our DFT code, with other functionals' single points, 5 runs (1 to 3 atoms): 29 to 1,211 s each on 8 vCPUs (AMD EPYC).", "relaxations with the treatment undone, on the learned potential PET-MAD-S (1.6): 75 s on 32 vCPUs (Intel Xeon).", "r²SCAN+rVV10 relaxations of the surfaces that products leave behind, in our DFT code, with other functionals' single points, 2 runs (59 to 71 atoms): 1,747 to 2,196 s each on 32 vCPUs (Intel Xeon).", "basin hopping on the learned potentials PET-MAD-XS and PET-MAD-S (1.6), 2 runs (72 atoms): 1,482 to 1,732 s each on 16 vCPUs (Intel Xeon).", "random changes to structures, with no calculation: 9 s on 4 vCPUs (AMD EPYC).", "relaxations with a learned potential, and not DFT, 4 runs (72 atoms): 1 to 24 s each on one shared H100.", "r²SCAN+rVV10 relaxations of a coverage's candidates in our DFT code, with other functionals' single points, 2 runs (72 atoms): 5,761 to 7,450 s each on 32 vCPUs (Intel Xeon)."]}